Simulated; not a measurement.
{"formula": "BaCa3Pd", "space_group": "Cm", "property": "plasma frequency and Fermi velocity", "method": {"name": "r²SCAN", "program": "The DFT code and BoltzTraP2 26.3.1", "known_error": "In our tests on 28 metals, its plasma frequencies missed the measured ones by 13% in the median and were mostly too high, most of all in the magnets Fe and FeSn, at 1.7 and 2.6 times the measured."}, "notes": ["BoltzTraP2 interpolated the bands from 1098 irreducible k-points. The sums over the Fermi surface are at 300 K, without spin–orbit coupling. The plasma frequency is Drude's, unscreened. All electrons are taken to have one mean free path λ, which isn't calculated. Correlations that make electrons heavier are left out.", "These are the figures of the magnetic order that is given, and can change much with that order.", "The remaining notes are on the crystal's structure and ground state.", "r²SCAN can give a metal moments that are too large, or that the real one lacks, and can choose the wrong order."], "caution": "The crystal's structure or ground state is in some doubt; see the notes after the results.", "values": {"plasma_frequency_eV": 2.02, "rms_fermi_velocity_1e5_m_per_s": 3.0, "resistivity_times_mean_free_path_1e-16_ohm_m2": 38.9, "lowest_plasma_frequency_eV": 1.77, "highest_plasma_frequency_eV": 2.14, "resistivity_times_mean_free_path_along_best_axis_1e-16_ohm_m2": 36.0, "resistivity_times_mean_free_path_along_worst_axis_1e-16_ohm_m2": 45.7, "spin_polarisation_of_current_percent": 1}, "structure": {"cell": {"a": 14.268, "b": 8.313, "c": 7.12, "beta": 108.62}, "sites": [["Ba", "2a", 0, 0, 0], ["Ba", "2a", 0.2542, 0, 0.5426], ["Ca", "2a", 0.5069, 0, 0.0268], ["Ca", "2a", 0.745, 0, 0.5135], ["Ca", "4b", 0.2545, 0.2697, 0.0325], ["Ca", "4b", 0.5029, 0.2389, 0.5154], ["Pd", "2a", 0.6241, 0, 0.7694], ["Pd", "2a", 0.8846, 0, 0.3018]], "relaxed_in": "r²SCAN", "starting_structure": "a calculated one from the Alexandria database"}, "ground_state": {"method": "r²SCAN", "program": "dft", "energy_above_hull_meV_per_atom": 37, "magnetic_order": "ferromagnetic", "kind_of_order_is_decided_in_this_method": false}, "notes_on_the_results": {"notes": ["The plasma frequency is 2.14 eV along b, 2.13 at 12° from a and 1.77 at 12° from the normal to the ab plane, with a root mean square of 2.02.", "The resistivity times λ is 36.0 × 10⁻¹⁶ Ω m² at 14° from a, 36.3 along b and 45.7 at 14° from the normal to the ab plane, with a harmonic mean of 38.9.", "The mean plasma frequency is 1.44 eV for the majority spin and 1.42 eV for the minority spin, which add in squares. In these sums the two spins have 0.32 and 0.38 states per eV and atom, with root-mean-square velocities of 3.14 and 2.87 × 10⁵ m/s. With one relaxation time, the current's spin polarisation is 1%, in favour of the majority spin.", "The remaining notes are on the crystal's structure and ground state.", "The magnetic order is undecided, since no order with opposed spins was tried."]}, "run_times": {"this_property": ["r²SCAN single point with band energies, 8 runs (10 atoms, 216 k-points, spin-polarised): from 3.0 min (bands at 60 k-points) to 5.8 min (bands at 432 k-points) on 16 vCPUs (Intel Xeon), summing to 36 min.", "BoltzTraP2, band interpolation and Boltzmann transport, 4 runs (10 atoms, 13 bands): from 3 s (60 irreducible k-points) to 8 s (1,098 irreducible k-points) on 4 vCPUs (AMD EPYC), summing to 17 s.", "Together these used 9.5 vCPU-hours."]}}